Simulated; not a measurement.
{"formula": "RhPSe", "space_group": "Pbca", "property": "effective masses", "method": {"name": "r²SCAN without spin–orbit coupling or phonons, as the bare bands' conductivity masses, averaged over each edge's carriers at 300 K", "program": "The DFT code and BoltzTraP2 26.3.1", "known_error": "We have no test on the edges of a gap that may lie between d levels, whose masses depend strongly on the functional."}, "notes": ["A carrier's mass is the harmonic mean over directions.", "The distance to the next band is the least at one k-point, among the states within 0.1 eV of the edge.", "Coordinates of k are in the reciprocal axes of the conventional cell."], "structure": {"cell": {"a": 5.832, "b": 5.898, "c": 11.746}, "sites": [["Rh", "8c", 0.0169, 0.1825, 0.1183], ["P", "8c", 0.1191, 0.6839, 0.5667], ["Se", "8c", 0.1152, 0.0812, 0.3255]], "relaxed_in": "r²SCAN", "starting_structure": "a guess, made by putting other elements into another crystal's structure, and relaxing or resizing it with learned potentials"}, "values": {"electron_mass_mₑ": 0.4, "electron_masses_by_direction_mₑ": {"along a": 0.32, "along c": 0.4, "along b": 0.51}, "electron_density_of_states_mass_mₑ": 0.98, "effective_density_of_conduction_states_at_300_K_per_cm3": 2.4e+19, "conduction_bottom_at": "near k = (0.43, 0.36, 0)", "distance_to_the_next_conduction_band_eV": 0.0, "hole_mass_mₑ": 0.52, "hole_masses_by_direction_mₑ": {"along b": 0.31, "along c": 0.68, "along a": 0.94}, "hole_density_of_states_mass_mₑ": 1.3, "effective_density_of_valence_states_at_300_K_per_cm3": 3.6e+19, "valence_top_at": "near k = (0.01, 0.4, 0.15)", "distance_to_the_next_valence_band_eV": 0.05}, "ground_state": {"method": "r²SCAN", "program": "dft", "energy_above_hull_meV_per_atom": 5, "magnetic_order": "none"}, "notes_on_the_results": {"notes": ["The remaining notes are on the crystal's structure and ground state.", "The crystal lies 5 meV per atom above another structure of this formula, one from Alexandria in space group Pca2_1.", "At its size, the gap in r²SCAN is typically 20 to 40% too narrow, by our tests, and can be under half the real one."]}, "run_times": {"this_property": ["r²SCAN single point with band energies, 6 runs (24 atoms, 24 k-points): from 18 s (bands at 36 k-points) to 86 s (bands at 238 k-points) on 16 vCPUs, summing to 5.7 min.", "r²SCAN single point with band energies (24 atoms, 24 k-points, bands at 1 k-point): 29 s on 4 vCPUs (Intel Xeon).", "BoltzTraP2, band interpolation and Boltzmann transport (24 atoms, 8 bands, 698 irreducible k-points): 13 s on 4 vCPUs (Intel Xeon).", "Together these used 94 vCPU-minutes."]}}